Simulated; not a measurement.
{"formula": "Na4Cu(P3O9)2·4H2O", "space_group": "P-1", "property": "band gap", "method": {"name": "HSE06, without phonons or spin–orbit coupling", "program": "dft", "known_error": "In our tests on nine magnetic oxides of copper, HSE06's gap was always wider than the measured one, by 1.4 eV on average."}, "notes": ["Excitations within a partly filled d shell can absorb light far below this gap.", "Coordinates of k are in the reciprocal axes of the conventional cell.", "The remaining notes are on the crystal's structure and ground state.", "r²SCAN can choose the wrong magnetic order, or give one to a crystal that really has none."], "caution": "The crystal's structure or ground state is in some doubt; see the notes after the results.", "structure": {"cell": {"a": 7.048, "b": 7.827, "c": 8.332, "alpha": 85.3, "beta": 78.18, "gamma": 82.15}, "sites": [["Na", "2i", 0.1027, 0.321, 0.589], ["Na", "2i", 0.347, 0.4214, 0.2018], ["Cu", "1a", 0, 0, 0], ["H", "2i", 0.0406, 0.5879, 0.8351], ["H", "2i", 0.0533, 0.3944, 0.8913], ["H", "2i", 0.2445, 0.7882, 0.8086], ["H", "2i", 0.2607, 0.752, 0.9921], ["P", "2i", 0.2118, 0.0155, 0.2943], ["P", "2i", 0.3429, 0.7123, 0.4883], ["P", "2i", 0.4433, 0.2096, 0.8396], ["O", "2i", 0.0127, 0.5176, 0.1743], ["O", "2i", 0.0705, 0.935, 0.2197], ["O", "2i", 0.1646, 0.7912, 0.9213], ["O", "2i", 0.1743, 0.2001, 0.3294], ["O", "2i", 0.2255, 0.5848, 0.4453], ["O", "2i", 0.2348, 0.9059, 0.4623], ["O", "2i", 0.2365, 0.1865, 0.9052], ["O", "2i", 0.3992, 0.7002, 0.651], ["O", "2i", 0.4286, 0.977, 0.184], ["O", "2i", 0.4575, 0.2807, 0.6493], ["O", "2i", 0.4599, 0.6779, 0.0736]], "relaxed_in": "r²SCAN", "starting_structure": "a measured one from the Crystallography Open Database"}, "values": {"band_gap_eV": 4.8, "gap_type": "direct", "valence_top_at": "zone-boundary point k = (0, 0.5, 0.5)", "conduction_bottom_at": "zone-boundary point k = (0, 0.5, 0.5)", "least_direct_gap_eV": 4.8, "sizes_of_the_largest_moments_within_atomic_spheres_μB": {"Cu": 0.81}}, "ground_state": {"method": "r²SCAN", "program": "dft", "energy_above_hull_meV_per_atom": 25, "band_gap_eV": 1.67, "magnetic_order": "ferromagnetic", "kind_of_order_is_decided_in_this_method": false}, "notes_on_the_results": {"notes": ["Both edges belong to the minority spin.", "The valence bands are as high at Γ, to within 0.01 eV.", "The conduction bands are as low at the zone-boundary point k = (0.5, 0.5, 0), to within 0.01 eV.", "The remaining notes are on the crystal's structure and ground state.", "The magnetic order is undecided, since the lowest states are too close to rank with confidence. The spins lie 7.0 Å or more apart and hardly couple, so they would be paramagnetic at all but the lowest temperatures."]}, "run_times": {"this_property": ["HSE06 single point with band energies (41 atoms, 3×3×3 k-mesh, bands at 9 k-points, spin-polarised): 1.7 min on 32 vCPUs (AMD EPYC)."]}}